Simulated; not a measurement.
{"formula": "Ba2Pd3In4Sn", "space_group": "P-4m2", "property": "Mössbauer parameters", "of": {"nucleus": "119Sn"}, "method": {"name": "r²SCAN", "program": "dft", "known_error": "In our tests its isomer shifts missed 27 measured ones by 0.12 mm/s on average, and its splittings were typically a quarter off, and too large for tin(II)."}, "notes": ["The parameters are for atoms at rest. Velocities are for the γ ray of 23.87 keV. The splitting has the sign of eQVzz, for the excited level's tabulated quadrupole moment Q of −132 mb (Stone, IAEA, INDC(NDS)-0833, 2021).", "The isomer shift is against CaSnO₃ or SnO₂, from the density at the nucleus by a straight line that is fitted to the measured shifts of 27 sites. How well it ranks similar crystals hasn't been tested.", "Spin–orbit coupling is left out, which can move the gradients at and beside In and Sn. In our tests it moved some heavy elements' by next to nothing, and Bi's in Bi₂Se₃ by over half."], "values": {"sites": {"Sn": {"isomer_shift_mm_per_s": 2.08, "quadrupole_splitting_mm_per_s": 1.13, "Vzz_1e21_V_per_m2": -13.7, "asymmetry": 0, "Vzz_axis": "along c"}}}, "structure": {"cell": {"a": 4.754, "c": 11.419}, "sites": [["Ba", "2g", 0, 0.5, 0.2522], ["Pd", "1a", 0, 0, 0], ["Pd", "2g", 0, 0.5, 0.6205], ["In", "1c", 0.5, 0.5, 0.5], ["In", "1d", 0, 0, 0.5], ["In", "2g", 0, 0.5, 0.8577], ["Sn", "1b", 0.5, 0.5, 0]], "relaxed_in": "r²SCAN", "starting_structure": "a calculated one from the Alexandria database"}, "ground_state": {"method": "r²SCAN", "program": "dft", "energy_above_hull_meV_per_atom": 61, "magnetic_order": "none"}, "notes_on_the_results": {"notes": ["By Löwdin's projections, Sn's valence shell holds 1.28 s and 2.68 p electrons, of which the p orbital along the axis of Vzz holds 0.97 electrons, and the two across it 0.86 each on average. These counts move charge from anions to cations, so they compare only between sites with like neighbours, and to about 0.03 electron. In our tests an imbalance of under 0.2 electron followed the gradient poorly. In a few test crystals an s electron was worth about +3.6 mm/s of shift, and a p electron −0.4."]}, "run_times": {"this_property": ["r²SCAN single point with electric field gradients, 2 runs (10 atoms): 18 s (726 k-points) and 26 s (1,440 k-points) on 16 vCPUs (AMD EPYC).", "r²SCAN single point (10 atoms, 384 k-points): 46 s on 4 vCPUs (AMD EPYC).", "Together these used 15 vCPU-minutes."]}}